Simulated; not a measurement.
{"formula": "Cs2AgCaF6", "space_group": "P4/mmm", "property": "plasma frequency and Fermi velocity", "method": {"name": "r²SCAN", "program": "The DFT code and BoltzTraP2 26.3.1", "known_error": "In our tests on 28 metals, its plasma frequencies missed the measured ones by 13% in the median and were mostly too high, most of all in the magnets Fe and FeSn, at 1.7 and 2.6 times the measured."}, "notes": ["BoltzTraP2 interpolated the bands from 396 irreducible k-points. The sums over the Fermi surface are at 300 K, without spin–orbit coupling. The plasma frequency is Drude's, unscreened. All electrons are taken to have one mean free path λ, which isn't calculated. Correlations that make electrons heavier are left out.", "These are the figures of the magnetic order that is given, and can change much with that order.", "The remaining notes are on the crystal's structure and ground state.", "Without a U, r²SCAN can turn an insulating oxide or halide with moments into a metal.", "r²SCAN can give a metal moments that are too large, or that the real one lacks, and can choose the wrong order."], "caution": "Some of these results are doubtful; see the notes after them.", "values": {"plasma_frequency_eV": 1.67, "rms_fermi_velocity_1e5_m_per_s": 4.12, "resistivity_times_mean_free_path_1e-16_ohm_m2": 78.0, "lowest_plasma_frequency_eV": 0.02, "highest_plasma_frequency_eV": 2.05, "resistivity_times_mean_free_path_along_best_axis_1e-16_ohm_m2": 52.0, "resistivity_times_mean_free_path_along_worst_axis_1e-16_ohm_m2": null}, "structure": {"cell": {"a": 4.494, "c": 8.888}, "sites": [["Cs", "2g", 0, 0, 0.2416], ["Ag", "1c", 0.5, 0.5, 0], ["Ca", "1d", 0.5, 0.5, 0.5], ["F", "2e", 0, 0.5, 0.5], ["F", "2f", 0, 0.5, 0], ["F", "2h", 0.5, 0.5, 0.2445]], "relaxed_in": "r²SCAN", "starting_structure": "a calculated one from the Alexandria database"}, "ground_state": {"method": "r²SCAN", "program": "dft", "energy_above_hull_meV_per_atom": 19, "magnetic_order": "antiferromagnetic", "kind_of_order_is_decided_in_this_method": false}, "notes_on_the_results": {"notes": ["The plasma frequency is 2.05 eV in the ab plane and 0.02 along c, with a root mean square of 1.67. On their own k-mesh, these sums have 0.11 states per eV and atom at the Fermi level.", "The resistivity times λ is 52.0 × 10⁻¹⁶ Ω m² in the ab plane and over 100000 along c, with a harmonic mean of 78.0. A product of over 999 isn't given as a value, since it is only rough, and the k-mesh's noise can make it far too low.", "A plasma frequency under 0.2 eV may be mostly the k-mesh's noise.", "The remaining notes are on the crystal's structure and ground state.", "The magnetic order is undecided, since the lowest states are too close to rank with confidence.", "The Ag ions lie on a symmetry axis and, by a rough count from the net moment, may have their d level partly filled, and no run started from a Jahn–Teller distortion that alternates from ion to ion. So r²SCAN could have missed a gap that needs such a distortion, or an order of the orbitals or charges."]}, "run_times": {"this_property": ["r²SCAN single point with band energies, 7 runs (20 atoms, 256 k-points, spin-polarised): from 32 s (bands at 77 k-points) to 1.8 min (bands at 320 k-points) on 16 vCPUs, summing to 7.5 min.", "BoltzTraP2, band interpolation and Boltzmann transport, 4 runs (20 atoms, 6 bands): from 2 s (40 irreducible k-points) to 4 s (396 irreducible k-points) on 4 vCPUs (AMD EPYC), summing to 13 s.", "Together these used 2.0 vCPU-hours."]}}